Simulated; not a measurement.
{"formula": "C2H7CuNO6P2", "space_group": "P2_1/c", "property": "electric field gradients and quadrupole couplings", "method": {"name": "r²SCAN+rVV10", "program": "dft", "known_error": "In our tests on 74 crystals, none a known magnet or with a U, 83 quadrupole couplings lay typically 10% from the measured ones, but small ones can be far off, and in four salts with nearly degenerate d orbitals Fe's Mössbauer splittings were mostly 1.6 to 3 times too large."}, "notes": ["The gradients are for atoms at rest. Vzz is the tensor's principal value of largest size. A coupling is the size of eQVzz/h, for the isotope's tabulated quadrupole moment Q (Stone, IAEA, INDC(NDS)-0833, 2021). A site's number counts its element's sites in the structure's order.", "The gradients are those of the magnetic state, whose order, uneven filling of the orbitals or slight distortion can give a site a gradient or an asymmetry that the structure's symmetry forbids. Where it makes a site's atoms differ, the largest is given. An NQR line leaves out the hyperfine field of that order, which would split it.", "Our tests had no ²H, and no ¹⁴N in a molecule. Where water or a CH₃, NH₃ or NH₄ group turns, a measured coupling is an average, and can be far smaller.", "The remaining notes are on the crystal's structure and ground state.", "r²SCAN binds monovalent Cu in oxides too weakly against divalent Cu and the metal, by about 0.1 eV for each Cu atom in our test against measurement. So it makes Cu₂O unstable against CuO and Cu, though the real one is stable.", "Without a U, the gap in r²SCAN+rVV10 of a compound with moments on an open d shell can be several times too narrow.", "r²SCAN+rVV10 can choose the wrong magnetic order, or give one to a crystal that really has none."], "caution": "Some of these results are doubtful; see the notes after them.", "values": {"sites": {"N": {"Vzz_1e21_V_per_m2": -6.53, "asymmetry": 0.58, "isotope": "14N", "quadrupole_coupling_size_MHz": 3.23, "highest_NQR_line_MHz": 2.88}, "H1": {"Vzz_1e21_V_per_m2": 1.7, "asymmetry": 0.14, "isotope": "2H", "quadrupole_coupling_size_MHz": 0.117, "highest_NQR_line_MHz": 0.092}, "H2": {"Vzz_1e21_V_per_m2": 2.68, "asymmetry": 0.05, "isotope": "2H", "quadrupole_coupling_size_MHz": 0.185, "highest_NQR_line_MHz": 0.141}, "H3": {"Vzz_1e21_V_per_m2": 2.65, "asymmetry": 0.1, "isotope": "2H", "quadrupole_coupling_size_MHz": 0.183, "highest_NQR_line_MHz": 0.142}, "H4": {"Vzz_1e21_V_per_m2": 2.7, "asymmetry": 0.07, "isotope": "2H", "quadrupole_coupling_size_MHz": 0.187, "highest_NQR_line_MHz": 0.143}, "H5": {"Vzz_1e21_V_per_m2": 3.06, "asymmetry": 0.14, "isotope": "2H", "quadrupole_coupling_size_MHz": 0.211, "highest_NQR_line_MHz": 0.166}, "H6": {"Vzz_1e21_V_per_m2": 2.65, "asymmetry": 0.08, "isotope": "2H", "quadrupole_coupling_size_MHz": 0.183, "highest_NQR_line_MHz": 0.141}, "H7": {"Vzz_1e21_V_per_m2": 2.29, "asymmetry": 0.14, "isotope": "2H", "quadrupole_coupling_size_MHz": 0.158, "highest_NQR_line_MHz": 0.124}, "Cu": {"Vzz_1e21_V_per_m2": -15.5, "asymmetry": 0.15, "Vzz_axis": "at 86° to its shortest bond (to O)", "isotope": "63Cu", "quadrupole_coupling_size_MHz": 82.4, "highest_NQR_line_MHz": 41.3}, "C1": {"Vzz_1e21_V_per_m2": 3.16, "asymmetry": 0.25}, "C2": {"Vzz_1e21_V_per_m2": 3.06, "asymmetry": 0.19}, "P1": {"Vzz_1e21_V_per_m2": -2.79, "asymmetry": 0.96}, "P2": {"Vzz_1e21_V_per_m2": 2.8, "asymmetry": 0.76}, "O1": {"Vzz_1e21_V_per_m2": 10.9, "asymmetry": 0.69, "isotope": "17O", "quadrupole_coupling_size_MHz": 6.74, "highest_NQR_line_MHz": 1.88}, "O2": {"Vzz_1e21_V_per_m2": 7.99, "asymmetry": 0.48, "isotope": "17O", "quadrupole_coupling_size_MHz": 4.94, "highest_NQR_line_MHz": 1.42}, "O3": {"Vzz_1e21_V_per_m2": -8.89, "asymmetry": 0.92, "isotope": "17O", "quadrupole_coupling_size_MHz": 5.5, "highest_NQR_line_MHz": 1.47}, "O4": {"Vzz_1e21_V_per_m2": 8.13, "asymmetry": 0.5, "isotope": "17O", "quadrupole_coupling_size_MHz": 5.03, "highest_NQR_line_MHz": 1.45}, "O5": {"Vzz_1e21_V_per_m2": 10.7, "asymmetry": 0.79, "isotope": "17O", "quadrupole_coupling_size_MHz": 6.6, "highest_NQR_line_MHz": 1.81}, "O6": {"Vzz_1e21_V_per_m2": 7.96, "asymmetry": 0.27, "isotope": "17O", "quadrupole_coupling_size_MHz": 4.93, "highest_NQR_line_MHz": 1.46}}}, "structure": {"cell": {"a": 8.714, "b": 7.346, "c": 13.177, "beta": 123.93}, "sites": [["N", "4e", 0.2405, 0.1785, 0.4757], ["H", "4e", -0.0013, 0.7836, 0.3289], ["H", "4e", 0.0471, 0.7539, 0.6267], ["H", "4e", 0.0977, 0.1316, 0.0119], ["H", "4e", 0.1715, 0.5498, 0.043], ["H", "4e", 0.2077, 0.0942, 0.4043], ["H", "4e", 0.2493, 0.1466, 0.6374], ["H", "4e", 0.4585, 0.6095, 0.6715], ["Cu", "4e", 0.4745, 0.1956, 0.0252], ["C", "4e", 0.0879, 0.189, 0.9323], ["C", "4e", 0.2698, 0.0633, 0.5774], ["P", "4e", 0.116, 0.4982, 0.3546], ["P", "4e", 0.4914, 0.0198, 0.3325], ["O", "4e", 0.0221, 0.6602, 0.3748], ["O", "4e", 0.035, 0.0383, 0.7215], ["O", "4e", 0.328, 0.5222, 0.4309], ["O", "4e", 0.3829, 0.6133, 0.8586], ["O", "4e", 0.4287, 0.0107, 0.1949], ["O", "4e", 0.4759, 0.2157, 0.3598]], "relaxed_in": "r²SCAN+rVV10", "starting_structure": "a measured one from the Crystallography Open Database"}, "ground_state": {"method": "r²SCAN+rVV10", "program": "dft", "energy_above_hull_meV_per_atom": 134, "magnetic_order": "antiferromagnetic", "kind_of_order_is_decided_in_this_method": false}, "notes_on_the_results": {"notes": ["By Löwdin's projections, Cu's d orbitals hold 9.29 electrons, and dxy + dx²−y² − (dxz + dyz)/2 − dz² is −0.63, with z along the axis of Vzz. These counts move charge from anions to cations, so they compare only between sites with like neighbours, and to about 0.03 electron. A positive imbalance makes Vzz more positive, but uneven p orbitals, which aren't counted, often outweigh it.", "Where the asymmetry is near 1, Vzz's sign and axis say little.", "The remaining notes are on the crystal's structure and ground state.", "The magnetic order is undecided, since the lowest states are too close to rank with confidence.", "The gap depends on the order: in r²SCAN+rVV10 and on the same k-points, another state, with a net moment of 0.5 μB per formula unit, has a gap that is 0.08 eV narrower."]}, "run_times": {"this_property": ["r²SCAN+rVV10 single point with electric field gradients (76 atoms, 60 k-points, spin-polarised): 2.7 min on 16 vCPUs (AMD EPYC).", "r²SCAN+rVV10 single point (76 atoms, 60 k-points, spin-polarised): 3.5 min on 16 vCPUs (AMD EPYC).", "Together these used 1.7 vCPU-hours."]}}